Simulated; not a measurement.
{"formula": "Tl2AcBiS4", "space_group": "P2/m", "property": "spin–orbit splittings at the band edges", "method": {"name": "r²SCAN with spin–orbit coupling", "program": "dft", "known_error": "In our tests on 11 semiconductors with no atom heavier than tellurium, r²SCAN's split-off energies were typically 5% under the measured ones (in Carrier and Wei, arXiv:cond-mat/0403409), while its gaps are usually too narrow, and its spin splittings have had only one test against measurement (Sakano et al., arXiv:1205.3005)."}, "notes": ["The bands, and so the gap, were made self-consistent with spin–orbit coupling, with no atom moved.", "The crystal has an inversion, which with time reversal keeps every level twofold, so no band's spins are split.", "Coordinates of k are in the reciprocal axes of the conventional cell.", "The remaining notes are on the crystal's structure and ground state.", "The ground state's two gaps alone don't show whether spin–orbit coupling has inverted the bands.", "Without spin–orbit coupling, the gap in r²SCAN+rVV10 of a compound of Pb, Bi or Po can be far wider than the real one, as it is in PbTe and Bi₂Te₃.", "With spin–orbit coupling a gap in r²SCAN+rVV10 is usually too narrow, unless the bands are inverted, so it needn't be nearer the real one than the gap without."], "caution": "Some of these results are doubtful; see the notes after them.", "values": {"r²SCAN_gap_without_the_coupling_eV": 1.0, "r²SCAN_gap_with_the_coupling_eV": 0.45, "valence_top_at": "zone-boundary point k = (0, 0, 0.5)", "conduction_bottom_at": "Γ", "valence_spin_splitting_meV": 0, "valence_spin_splitting_coefficient_α_eV_Å": 0, "conduction_spin_splitting_meV": 0, "conduction_spin_splitting_coefficient_α_eV_Å": 0}, "structure": {"cell": {"a": 7.352, "b": 4.259, "c": 7.765, "beta": 108.54}, "sites": [["Tl", "1a", 0, 0, 0], ["Tl", "1e", 0.5, 0.5, 0], ["Bi", "1f", 0, 0.5, 0.5], ["Ac", "1g", 0.5, 0, 0.5], ["S", "2m", 0.2278, 0, 0.7119], ["S", "2n", 0.2504, 0.5, 0.285]], "relaxed_in": "r²SCAN+rVV10", "starting_structure": "a calculated one from the Alexandria database"}, "ground_state": {"method": "r²SCAN+rVV10", "program": "dft", "energy_above_hull_meV_per_atom": 41, "magnetic_order": "none"}, "notes_on_the_results": {"notes": ["In so narrow a gap the coupling may have inverted the bands, which this calculation doesn't check.", "Without the coupling, the conduction edge at Γ has three levels within 1.48 eV. With it, the second pair of levels there lies 1.20 eV higher than the first, and the third 2.21 eV higher. The closest fit to one threefold level has a split-off energy of 1.37 eV. That doesn't count as a value, since they may be unrelated f levels of Ac.", "Without the coupling, the valence edge isn't a threefold level that lies clear of the other bands, so it gets no split-off energy."]}, "run_times": {"this_property": ["r²SCAN single point, 2 runs (8 atoms): 17 s (48 k-points) and 23 s (168 k-points) on 4 vCPUs (Intel Xeon).", "r²SCAN single point with band energies, 2 runs (8 atoms, 48 k-points): 24 s (bands at 41 k-points) and 34 s (bands at 109 k-points) on 4 vCPUs (Intel Xeon).", "r²SCAN+SOC single point with band energies (8 atoms, 48 k-points, with a search for the band edges over many further k-points): 81 s on 16 vCPUs (AMD EPYC).", "Together these used 28 vCPU-minutes."]}}